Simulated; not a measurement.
{"formula": "CaPdAu2", "space_group": "P4/mmm", "property": "Bader charges", "method": {"name": "r²SCAN, with Bader's analysis of the density", "program": "our DFT code", "known_error": "In our tests on over 100 crystals, our DFT code's and VASP's mean charges of an element differed by 0.01 e in the median, and by about 0.3 e at most, in perchlorates, where our DFT code's match a calculation with all the electrons."}, "notes": ["A Bader charge is not an oxidation state: in a salt it's usually smaller, and in an alloy it also counts how the atoms share the space.", "Our own script averages the atoms' charges, and gives any maximum of the density on a bond between two like atoms of a non-metal or metalloid to those atoms.", "Electrons between the atoms, as in an electride, count as an atom's unless the density has a maximum there.", "The values leave out spin–orbit coupling."], "caution": "The crystal's structure or ground state is in some doubt; see the notes after the results.", "values": {"mean_charges_e": {"Ca": 1.38, "Pd": -0.3, "Au": -0.54}, "mean_basin_volumes_Å3": {"Ca": 11.5, "Pd": 18.9, "Au": 21.7}}, "structure": {"cell": {"a": 4.19, "c": 4.201}, "sites": [["Ca", "1a", 0, 0, 0], ["Pd", "1c", 0.5, 0.5, 0], ["Au", "2e", 0, 0.5, 0.5]], "relaxed_in": "r²SCAN", "starting_structure": "a calculated one from the Alexandria database"}, "ground_state": {"method": "r²SCAN", "program": "our DFT code", "energy_above_hull_meV_per_atom": 43, "magnetic_order": "none"}, "notes_on_the_results": {"notes": ["The remaining notes are on the crystal's structure and ground state.", "Another structure of this formula, one from Alexandria in space group R-3m, lies 16 meV per atom below the crystal."]}, "run_times": {"this_property": ["Our DFT code, r²SCAN single point with Bader charges (4 atoms, 2,662 k-points): 12 s on 4 vCPUs (AMD EPYC)."]}}